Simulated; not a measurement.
{"molecule": "MoSCl3", "what": "The cross section and rate for the ionisation of trichlorosulfidomolybdenum by electrons, with its polarisability, in the gas", "formula": "Cl3MoS", "about": "Each species is calculated as one molecule in vacuum, in its lowest form found. Molecules are chosen to fill series, and some have never been made.", "series": ["The ions of MoSClₙ, in the gas"], "method": {"structure": "The lowest form found of the neutral, a doublet, from starts that the learned potential OrbMol-v2 proposed. It was relaxed in ωB97X-D3(BJ), in PySCF.", "cross_section": "The binary-encounter-Bethe (BEB) model of Kim and Rudd (Phys. Rev. A 50, 3954), a formula with no fitted constant, on the binding and kinetic energies of Hartree–Fock orbitals from PySCF 2.15.1. Those are in def2-TZVP. The level with the largest share (78%) of the orbital that ωB97X-D3(BJ)'s ion lacks is moved to ωB97M-V's vertical ionisation energy, as is any that lies above that, and the others keep Hartree–Fock's energies, which are often too deep. The rates depend strongly on those levels, so they're rougher than the peak. It's the total over all the ions that a collision gives, but leaves out excitation followed by autoionisation. Orbitals of like energies are listed together. Atoms beyond Ne have that basis uncontracted, and SBKJC core potentials, after Huo and Kim (Chem. Phys. Lett. 319, 576). Ionisation from those cores is left out.", "on_G₀W₀'s_levels": "The same sum, on ωB97X-D3(BJ)'s orbitals in that basis, with their binding energies from PySCF's G₀W₀ (density-fitted, by analytic continuation), and with no level moved. Each estimates a band of the photoelectron spectrum, without spin–orbit coupling, though beyond about 20 eV a real band often breaks up into satellites. Levels that DFT puts deeper than 40 eV only keep DFT's energies, and are marked so. A level's make-up is Löwdin's, in the free atoms' orbitals. Each spin has levels of its own, which only roughly stand for the ion's multiplets.", "dipole_and_polarisability": "ωB97M-V without its VV10 term, in PySCF, with all electrons in x2c-TZVPPall and diffuse functions. The polarisability is the electronic part alone, from the dipole in small static fields."}, "checks_against_measurements": ["On 1 measured peak cross section of a transition metal's compound, BEB on Hartree–Fock's levels is off by 0.30 Å² (2.0%), but that is too few to judge. BEB on G₀W₀'s levels is off by 9.7%.", "The rates, and the cross sections away from the peak, aren't checked.", "On 23 measured first photoelectron bands of transition metals' compounds (mostly closed shells), G₀W₀ is off by a mean of 0.25 eV (2.6%) and at most 0.7 eV, which passes the limit of 5% that was set beforehand. Their deeper levels aren't checked.", "On 16 measured polarisabilities (of hydrides, halides, three metallocenes and OsO4), ωB97M-V is off by a mean of 0.31 Å³ (3.6%), which passes the limit of 6% that was set beforehand, as do its trends. It had no case like this one, so this counts as unchecked."], "vertical_ionisation_energy_eV": {"ωB97M-V": 8.6, "PBE0-D3(BJ)": 8.44, "r²SCAN-D4": 8.18, "B2GP-PLYP-D3(BJ)": 7.95, "CCSD(T)": 8.29}, "Hartree–Fock_orbitals_[binding_eV,kinetic_eV,electrons]": [[10.5, 37.5, 1, "moved to the ionisation energy"], [11.5, 34.6, 1], [12.2, 23.2, 2], [12.2, 27.1, 1], [12.7, 24.0, 2], [13.3, 24.1, 3], [13.5, 22.2, 2], [13.9, 22.4, 2], [14.5, 24.0, 3], [14.8, 27.9, 4], [15.4, 27.9, 2], [15.7, 35.8, 1], [16.6, 40.0, 1], [25.0, 16.8, 1], [27.3, 15.9, 1], [29.5, 16.1, 4], [30.1, 15.5, 2], [52.2, 50.2, 2], [53.1, 49.6, 1], [56.0, 49.8, 3], [84.3, 33.2, 1], [87.0, 32.8, 1]], "BEB_cross_section_Å²": {"10 eV": 0.122, "12 eV": 0.316, "15 eV": 1.73, "20 eV": 5.77, "30 eV": 11.0, "50 eV": 15.1, "70 eV": 15.9, "100 eV": 15.4, "200 eV": 12.1, "500 eV": 7.0, "1000 eV": 4.22}, "its_peak": {"eV": 72, "Å²": 15.9}, "BEB_rate_coefficient_for_Maxwellian_electrons_m³_per_s": {"kT = 2 eV": {"value": 3e-16, "with_the_methods'_highest_and_lowest_ionisation_energies": [3e-16, 3.8e-16]}, "kT = 3 eV": {"value": 2.7e-15, "with_the_methods'_highest_and_lowest_ionisation_energies": [2.7e-15, 3e-15]}, "kT = 5 eV": {"value": 2e-14, "with_the_methods'_highest_and_lowest_ionisation_energies": [2e-14, 2.1e-14]}, "kT = 10 eV": {"value": 1.1e-13, "with_the_methods'_highest_and_lowest_ionisation_energies": [1.1e-13, 1.1e-13]}}, "on_G₀W₀'s_levels": {"G₀W₀_levels_[binding_eV,kinetic_eV,electrons,make-up]": [[8.6, 46.4, 1, "45% Mo 4d, 38% Cl 3p"], [10.9, 23.6, 1, "54% S 3p, 37% Cl 3p"], [11.0, 24.8, 3, "48% Cl 3p, 44% S 3p"], [11.6, 24.3, 1, "97% Cl 3p"], [12.0, 25.6, 2, "72% Cl 3p, 22% S 3p"], [12.1, 26.2, 1, "47% S 3p, 44% Cl 3p"], [12.5, 22.8, 4, "85% Cl 3p"], [13.2, 24.6, 2, "66% Cl 3p"], [13.4, 25.4, 3, "59% Cl 3p, 26% Mo 4d"], [13.8, 30.1, 5, "63% Cl 3p, 30% Mo 4d"], [14.2, 30.3, 2, "65% Cl 3p, 27% Mo 4d"], [21.5, 15.9, 2, "84% S 3s"], [25.1, 16.1, 6, "90% Cl 3s"], [48.0, 50.0, 3, "98% Mo 4p", "DFT's"], [48.8, 50.0, 3, "98% Mo 4p", "DFT's"], [75.6, 33.2, 2, "97% Mo 4s", "DFT's"]], "BEB_cross_section_Å²": {"10 eV": 0.104, "12 eV": 0.529, "15 eV": 3.07, "20 eV": 7.8, "30 eV": 13.7, "50 eV": 18.1, "70 eV": 18.7, "100 eV": 17.8, "200 eV": 13.8, "500 eV": 7.89, "1000 eV": 4.73}, "its_peak": {"eV": 68, "Å²": 18.7}, "BEB_rate_coefficient_for_Maxwellian_electrons_m³_per_s": {"kT = 2 eV": 4.6e-16, "kT = 3 eV": 4e-15, "kT = 5 eV": 2.7e-14, "kT = 10 eV": 1.4e-13}, "agreement": "Its first level, at 8.61 eV, is within 1% of ωB97M-V's vertical ionisation energy. Its peak is 18% above that on Hartree–Fock's levels, and its rate at kT = 3 eV is 47% above theirs."}, "in_ωB97M-V": {"dipole_moment_D": 1.11, "mean_polarisability_Å³": 16.1}, "atoms_in_ωB97X-D3(BJ)_Å": "Mo 0.000 0.000 0.000; S -0.309 1.652 -1.181; Cl -1.292 0.224 1.808; Cl 2.104 -0.446 0.569; Cl -0.948 -1.743 -1.026", "run_times": ["ωB97X-D3(BJ) relaxations of a neutral species, with its vibrations, and its single points in four functionals and with spin–orbit coupling, and its ions at that structure, its Hartree–Fock orbitals and its dipole in small fields, in PySCF (5 atoms): 980 s on 8 vCPUs (AMD EPYC).", "ωB97X-D3(BJ) single points of a neutral and its cation, with the neutral's Hartree–Fock orbitals and G0W0 levels, in PySCF (5 atoms): 177 s on 4 vCPUs (Intel Xeon)."]}